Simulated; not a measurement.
{"formula": "Nb5Mn3", "space_group": "P4/mmm", "property": "optical response and colour of a metal", "method": {"name": "r²SCAN", "program": "dft", "known_error": "In our tests on 21 metals, its reflectance near 633 nm missed the measured one by 4 percentage points in the median, but by 19 to 28 in copper, TiN and AuAl₂, and in an earlier test by 38 in VN."}, "notes": ["The spectrum is that of independent particles, without local fields or spin–orbit coupling. The free electrons' damping isn't calculated, but taken as 0.1 eV. The transitions between bands are smeared by 0.1 eV, and their lifetimes, which would smooth peaks and dips, are left out.", "A reflectance is a flat surface's at normal incidence, and the colour is that of its mirror reflection in daylight. They and ε are means over polarisations. The film is free-standing and has that mean ε, and the sunlight is AM1.5G. The sphere is far smaller than the wavelength, and a value for a range is a mean over photon energy.", "The lowest plasmon is taken as the first energy at which ε₁ rises through zero with an ε₂ under 2, or under 5 if that zero is sharp. The strongest peak of energy loss can lie far higher. Over 8 eV ε₁ often grazes zero, so the plasmon can be many eV wide, and another zero could have counted. Its energy hasn't been tested against measurement."], "structure": {"cell": {"a": 3.088, "c": 12.794}, "sites": [["Nb", "1a", 0, 0, 0], ["Nb", "2g", 0, 0, 0.2367], ["Nb", "2h", 0.5, 0.5, 0.3819], ["Mn", "1b", 0, 0, 0.5], ["Mn", "2h", 0.5, 0.5, 0.1194]], "relaxed_in": "r²SCAN", "starting_structure": "a calculated one from the Alexandria database"}, "values": {"unscreened_plasma_energy_of_free_electrons_eV": 4.83, "least_unscreened_plasma_energy_over_polarisations_eV": 3.64, "polarisation_of_plasmon_and_onset": "across c", "lowest_plasmon_eV": 10.88, "interband_onset_eV": null, "reflectance_percent": {"450 nm": 64, "550 nm": 64, "633 nm": 64, "650 nm": 64}, "permittivity_at_633_nm": {"ε1": 2.9, "ε2": 43}, "interband_ε2": {"0.5 eV": 62, "0.75 eV": 32, "1 eV": 29, "1.25 eV": 37, "1.5 eV": 43, "2 eV": 42, "3 eV": 23, "5 eV": 16}, "colour_CIELAB": {"L*": 84, "a*": 0, "b*": 0, "C*": 0}, "sunlight_absorbed_by_an_opaque_piece_percent": 36, "daylight_through_a_10_nm_film_percent": 10, "width_of_hyperbolic_range_eV": 0.0, "absorption_of_a_small_sphere_in_water_um2_per_um3": {"400 to 700 nm": 8.3, "700 to 1350 nm": 3.0}, "mean_interband_ε2_from_800_to_2500_nm": 37}, "ground_state": {"method": "r²SCAN", "program": "dft", "energy_above_hull_meV_per_atom": 87, "magnetic_order": "none"}, "notes_on_the_results": {"notes": ["The free electrons' plasma energy is 4.83 eV (5.3 across c and 3.6 along c). The plasmon is given for light polarised across c, where the crystal conducts best. That polarisation's ε₁ first rises through zero at 0.90 eV, but with an ε₂ of 25 that is too damped to count as a plasmon. The lowest zero that is sharp, or has little loss, is the plasmon at 10.88 eV.", "Up to 8 eV, the mean ε₂ of the transitions between bands has a local peak of 46 at 1.7 eV. For light polarised across c, the ε₂ of the transitions between bands is already over 1 at 0.3 eV, the lowest energy that is looked at, so no onset is given. A clear window, in which it stays under 1 just above the plasmon, is looked for only where the plasmon lies under 5 eV.", "At 633 nm, depending on the polarisation, it reflects 65% across c and 63% along c, a contrast of 2 points.", "The absorption of a small sphere of it in water has no strong, clear peak between 0.5 and 5 eV, but rises to 32 μm² per μm³ by 5 eV. The sphere's plasmon needs ε₁ near −3.5 and a small ε₂.", "From 2.04 eV to 2.35 eV, ε₁ is negative for one polarisation and positive for another. But to count as hyperbolic it has to be larger in size than ε₂ in both, and no such range is 0.05 eV wide. Within that stretch it comes nearest at 2.24 eV, where ε is −2.6 + 38i across c and 1.3 + 35i along c."]}, "run_times": {"this_property": ["r²SCAN single point with independent-particle optics (8 atoms, 484 k-points, 242-point k-mesh for the optics, 135 bands, k·p interpolation between the k-points): 64 s on 4 vCPUs (AMD EPYC)."]}}